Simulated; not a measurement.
{"formula": "PdAuBi2", "space_group": "P-3m1", "property": "relaxed structure and formation energy", "method": {"name": "r²SCAN", "program": "dft", "known_error": "On compounds other than oxides and halides in our tests, it missed measured formation enthalpies by 0.06 eV per atom and volumes by 1.6% on average. Its competing phases and elements may have used one too. Put on one zero, their energies agreed within 0.13 meV per atom in nine of ten, but about one magnetic run in fifty ended in another state."}, "notes": ["A learned potential took the relaxation's first steps, and DFT finished it. No distortion of lower symmetry was looked for, except any that an order of spins or orbitals brings, so the crystal may be unstable against one.", "The values with spin–orbit coupling rest on a further run, with no atom moved. All the others leave it out. In our tests on four compounds of Pb, formation energies lay 0.12 eV per atom below measured enthalpies on average without the coupling, and 0.03 below with it.", "The hull is built from a list of measured and predicted phases of these elements, in the same method. Most of those were relaxed by a learned potential and then loosely by DFT, which in a few left the potential's cell as it was.", "In our tests the cohesive energies of 22 transition metals missed by 0.4 eV per atom on average, and a compound carries its elements' errors in proportion.", "Without spin–orbit coupling, which lowers free atoms of Tl, Pb, Bi and Po, the cohesive energy is too high.", "The states at the Fermi level are averaged over about 0.1 eV.", "Our list of phases has no other structure of this formula, so none was compared."], "structure": {"cell": {"a": 4.452, "c": 5.634}, "sites": [["Pd", "1a", 0, 0, 0], ["Au", "1b", 0, 0, 0.5], ["Bi", "2d", "1/3", "2/3", 0.225]], "relaxed_in": "r²SCAN", "before_relaxation": {"source": "a calculated one from the Open Quantum Materials Database", "space_group": "P-3m1", "cell": {"a": 4.5, "c": 5.659}, "sites": [["Pd", "1a", 0, 0, 0], ["Au", "1b", 0, 0, 0.5], ["Bi", "2d", "1/3", "2/3", 0.2258]]}}, "values": {"formation_energy_eV_per_atom": -0.18, "energy_above_hull_meV_per_atom": 0, "cohesive_energy_eV_per_atom": 3.2, "band_gap_eV": 0.0, "states_at_fermi_level_per_eV_per_atom": 0.39, "unenhanced_sommerfeld_coefficient_mJ_per_K2_per_mol_of_atoms": 0.92, "density_g_per_cm3": 12.38, "volume_Å3_per_atom": 24.18, "magnetic_order": "none", "formation_energy_with_spin_orbit_eV_per_atom": -0.125, "band_gap_with_spin_orbit_eV": 0.0, "states_at_fermi_level_with_spin_orbit_per_eV_per_atom": 0.4, "dimensions_of_bonding": 3, "is_polar": false, "nearest_neighbours_Å": {"Pd–Au": 2.82, "Pd–Bi": 2.87}, "neighbours": {"Pd": "2 Au at 2.82 Å and 6 Bi at 2.87 Å", "Au": "2 Pd at 2.82 Å and 6 Bi at 3.00 Å", "Bi": "3 Pd at 2.87 Å and 3 Au at 3.00 Å"}, "shortest_distances_of_other_pairs_Å": {"Bi–Bi": 3.61}, "lowest_mixture_of_other_formulas": [{"formula": "PdBi2", "space_group": "Fm-3m", "share_of_atoms": 0.75, "formation_energy_eV_per_atom": -0.214, "structure_is_from": "Alexandria"}, {"formula": "Au", "share_of_atoms": 0.25}], "energy_above_that_mixture_meV_per_atom": -20}, "notes_on_the_results": {"notes": ["The formation energy is relative to fcc Pd (ferromagnetic in r²SCAN, unlike the real metal; the moments lower it by about 10 meV per atom), fcc Au and rhombohedral Bi.", "The PdBi₂ in the mixture lies 18 meV per atom below a measured form, which is in space group C2/m (COD 9012855).", "The relaxed crystal is itself among the listed phases, one from OQMD.", "No lower state came from starting with parallel or opposed spins."]}, "run_times": {"relaxation_and_ground_state": ["The learned potential PET-MAD, first guess at the structure, which DFT may not use (4 atoms): 12 s on 4 vCPUs (Intel Xeon).", "r²SCAN single point, 8 runs: from 6 s (4 atoms, 8×8×8 k-mesh, light settings) to 19 s (8 atoms, 243 k-points, spin-polarised, light settings) on 4 vCPUs (AMD EPYC), summing to 85 s.", "r²SCAN single point, 2 runs (8 atoms, spin-polarised, light settings): 10 s (256 k-points) and 10 s (224 k-points) on 16 vCPUs (AMD EPYC).", "r²SCAN relaxation (4 atoms, 525 k-points, 4 steps): 13 s on 4 vCPUs (AMD EPYC).", "r²SCAN relaxation (4 atoms, 2,304 k-points, 5 steps): 14 s on 16 vCPUs (AMD EPYC).", "r²SCAN single point with band energies (4 atoms, 525 k-points, bands at 231 k-points): 15 s on 4 vCPUs (AMD EPYC).", "r²SCAN single point with density of states (4 atoms, 1,690 k-points): 16 s on 4 vCPUs (AMD EPYC).", "r²SCAN+SOC single point with density of states (4 atoms, 1,690 k-points): 16 s on 16 vCPUs (AMD EPYC).", "Together these used 23 vCPU-minutes."]}}